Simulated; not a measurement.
{"formula": "VOF2", "space_group": "P1", "property": "effective masses", "method": {"name": "r²SCAN+U without spin–orbit coupling or phonons, as the bare bands' conductivity masses, averaged over each edge's carriers at 300 K", "program": "The DFT code and BoltzTraP2 26.3.1"}, "notes": ["A carrier's mass is the harmonic mean over directions.", "The distance to the next band is the least at one k-point, among the states within 0.1 eV of the edge.", "A density-of-states mass is that of one band with both spins which would hold as many carriers.", "The moments are held in their order, which a real crystal may have lost at 300 K. Another order, even of nearly the same energy, can halve or double a heavy mass.", "Values are capped at 50 mₑ. A heavier mass is only rough, and the interpolation's noise can make it far too light.", "These masses can depend strongly on the U, and with the same U two codes differed by a quarter in one of our tests. Real carriers in such a crystal may hop as small polarons, which are left out.", "Coordinates of k are in the reciprocal axes of the conventional cell.", "The remaining notes are on the crystal's structure and ground state.", "In our tests on five chlorides and bromides, the gap in r²SCAN with a U was up to 1.5 eV too narrow. We have tested no fluoride, whose gap may be several eV too narrow.", "r²SCAN+U can choose the wrong magnetic order, or give one to a crystal that really has none.", "A U can give moments to a compound with one d electron that really has none, as it does the metal SrVO₃, and VO₂, whose ions really pair."], "caution": "Some of these results are doubtful; see the notes after them.", "values": {"electron_mass_mₑ": 1.9, "electron_masses_by_direction_mₑ": {"along a": 0.83, "along b": 2.6, "normal to the ab plane": "over 50"}, "electron_density_of_states_mass_mₑ": 2.8, "effective_density_of_conduction_states_at_300_K_per_cm3": 1.2e+20, "conduction_bottom_at": "near k = (0, 0.19, −0.3)", "distance_to_the_next_conduction_band_of_its_spin_eV": 0.56, "distance_to_the_conduction_bottom_of_the_other_spin_eV": 0.8, "hole_mass_mₑ": 19, "hole_masses_by_direction_mₑ": {"at 15° from the normal to the ab plane": 9.7, "at 14° from b": 37, "at 8° from the normal to the bc plane": 41}, "hole_density_of_states_mass_mₑ": 11, "effective_density_of_valence_states_at_300_K_per_cm3": 9e+20, "valence_top_at": "near k = (0.25, 0.29, 0.2)", "distance_to_the_next_valence_band_of_its_spin_eV": 0.02, "distance_to_the_valence_top_of_the_other_spin_eV": 0.09}, "structure": {"cell": {"a": 5.095, "b": 5.305, "c": 11.574, "alpha": 100.88, "beta": 102.41, "gamma": 89.98}, "sites": [["V", "1a", 0, 0, 0], ["V", "1a", 0.1535, 0.1074, 0.3269], ["V", "1a", 0.333, 0.3304, 0.6684], ["V", "1a", 0.4857, 0.5057, 0.9936], ["V", "1a", 0.6562, 0.6468, 0.3332], ["V", "1a", 0.8189, 0.8352, 0.6609], ["O", "1a", 0.2581, 0.1921, 0.022], ["O", "1a", 0.3823, 0.8999, 0.3011], ["O", "1a", 0.5928, 0.5216, 0.6934], ["O", "1a", 0.6548, 0.7442, 0.9734], ["O", "1a", 0.908, 0.8548, 0.3536], ["O", "1a", 0.9842, 0.0745, 0.6392], ["F", "1a", 0.0621, 0.5691, 0.6233], ["F", "1a", 0.1841, 0.6952, 0.0374], ["F", "1a", 0.2712, 0.398, 0.8311], ["F", "1a", 0.3051, 0.205, 0.4981], ["F", "1a", 0.3279, 0.409, 0.3035], ["F", "1a", 0.5119, 0.0207, 0.7012], ["F", "1a", 0.6093, 0.7155, 0.4985], ["F", "1a", 0.6421, 0.5239, 0.163], ["F", "1a", 0.727, 0.2369, 0.9535], ["F", "1a", 0.8578, 0.3517, 0.3635], ["F", "1a", 0.944, 0.0681, 0.1633], ["F", "1a", 0.978, 0.8602, 0.8308]], "relaxed_in": "r²SCAN+U (U = 1 eV on V)", "starting_structure": "a calculated one from the Materials Project"}, "ground_state": {"method": "r²SCAN+U", "program": "dft", "energy_above_hull_meV_per_atom": 21, "magnetic_order": "ferrimagnetic", "kind_of_order_is_decided_in_this_method": false}, "notes_on_the_results": {"notes": ["The conduction band comes within 0.02 eV of its bottom at a point near k = (0.01, 0.17, 0.35) too.", "Electrons, whose edge lies at a point near k = (0, 0.19, −0.3): 0.83 mₑ along a, 2.58 along b and over 100000 normal to the ab plane, with a harmonic mean of 1.88. Their band comes within 0.02 eV of that edge at a point near k = (0.01, 0.17, 0.35). Their density-of-states mass, that of one band with both spins which would hold as many carriers as all their valleys do, is 2.83 mₑ. At the edge's own wavevector, the next band of its spin lies 0.72 eV higher. Among the states within 0.1 eV of the edge, that vertical distance falls to about 0.56 eV. The other spin's edge lies about 0.80 eV higher.", "The gap of these bands, 1.31 eV, is well under HSE06's, 2.96, but HSE06 can overstate the gaps of such compounds, so either may be the nearer.", "The remaining notes are on the crystal's structure and ground state.", "The crystal lies 21 meV per atom above another structure of this formula, one from our own calculations in space group Cc.", "The magnetic order is undecided, since the lowest states are too close to rank with confidence."], "on_the_method": {"known_error": "We have no test on magnets or on bands as narrow as its holes', whose masses depend strongly on the functional and the U, and whose real carriers often hop as small polarons."}}, "run_times": {"this_property": ["r²SCAN+U single point with band energies, 6 runs (24 atoms, 192 k-points, spin-polarised): from 2.0 min (bands at 91 k-points) to 5.2 min (bands at 320 k-points) on 16 vCPUs (Intel Xeon), summing to 18 min.", "BoltzTraP2, band interpolation and Boltzmann transport (24 atoms, 7 bands, 616 irreducible k-points): 8 s on 4 vCPUs (AMD EPYC).", "Together these used 4.9 vCPU-hours."]}}